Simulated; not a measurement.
{"formula": "Cu2MgSiTeSe3", "space_group": "Cm", "property": "point defect", "of": {"defect": "Dy on Cu's site"}, "method": {"name": "r²SCAN supercell at one k-point, searched from several starting structures in PBEsol, corrected for its size, and set against HSE06's band edges, with the 4f electrons of Dy held in the core, as many as Dy³⁺ has", "program": "VASP 6.6.1, with our DFT code for the band edges and the permittivity, and pydefect 0.10.1 for the correction", "known_error": "This sort of defect wasn't checked systematically, but donors' levels deeper than 0.1 eV were 0.4 eV from measured ones on average, and anion vacancies' 0.6 eV; any level at which the 4f shell of Dy gains or loses an electron is missing, and so is any charge that needs one; formation energies were 0.5 eV off for Schottky and Frenkel pairs, nearly all in halides, and a like calculation of neutral oxygen vacancies was 0.8 eV off."}, "notes": ["Charges from +2 to 0 were calculated, in a supercell of 48 atoms whose images lie 10.7 Å apart. There, at one mean-value k-point, away from Γ, VASP relaxed 13 defect structures with PBEsol, and then, with r²SCAN, the best at each charge that the defect held. A relaxation stops, often at its first step in the second functional, once it is predicted to gain under 4 meV more in the first or 8 meV in the second, and that gain is counted. One that runs out of steps may have up to 50 meV left. The size correction (after Kumagai and Oba) uses a static permittivity of 9.5 to 10.0 by axis.", "Only the nearest neighbours are listed, so longer bonds may be left out.", "The remaining notes are on the crystal's structure and ground state.", "r²SCAN puts Cu's and Ag's filled d levels too high, so such a compound's gap is typically 0.6 to 1.1 eV too narrow, and can close."], "caution": "Some of these results are doubtful; see the notes after them.", "structure": {"cell": {"a": 8.221, "b": 8.182, "c": 6.846, "beta": 125.95}, "sites": [["Cu", "4b", 0, 0.2374, 0], ["Mg", "2a", 0.4959, 0, 0.4671], ["Si", "2a", 0.9797, 0, 0.4823], ["Te", "2a", 0.3571, 0, 0.7535], ["Se", "2a", 0.885, 0, 0.7397], ["Se", "4b", 0.3611, 0.2746, 0.2292]], "relaxed_in": "r²SCAN", "starting_structure": "a calculated one from the Open Quantum Materials Database"}, "values": {"host_band_gap_eV": 1.78, "stable_charges": [2, 0], "further_charges_may_be_stable": true, "transition_levels": [{"charges": "+2/0", "above_valence_band_eV": 1.14, "below_conduction_band_eV": 0.63}], "formation_energy_with_fermi_level_at_valence_band_top_eV": {"+2": 1.46, "+1": 2.62, "0": 3.75}, "formation_energy_with_fermi_level_in_mid_gap_eV": 3.23, "growth_for_these_energies": {"favours_the_defect": "most", "chemical_potentials_from_elements_at_0_K_eV": {"Dy": -4.58, "Cu": -0.02}, "in_equilibrium_with": ["the phases into which the crystal would decompose, in its place", "solid Cu₄Si from our own calculations", "solid Cu₃SiSe₄ from OQMD", "solid SiSe₂ (structure by analogy)", "solid Dy₃CuSiSe₇ from the Materials Project"]}, "capture_of_a_carrier": {"charge_before": 0, "captures": "hole", "zero_phonon_line_eV": 1.13, "relaxation_energy_eV": 0.5, "mean_phonon_energy_meV": 19, "huang_rhys_factor": 26.1, "classical_barrier_to_nonradiative_capture_eV": 0.2, "emission_peak_if_radiative_eV": 0.63, "emission_width_at_300_K_eV": 0.39}}, "ground_state": {"method": "r²SCAN", "program": "our DFT code", "energy_above_hull_meV_per_atom": 49, "magnetic_order": "none"}, "notes_on_the_results": {"notes": ["Aligned by the mean electrostatic potential, HSE06's valence-band top lies 0.58 eV below r²SCAN's, and its conduction-band bottom 0.08 eV above r²SCAN's, whose gap is 1.12 eV with the supercell's settings. These values leave out spin–orbit coupling, which narrows the ground state's gap by 0.04 eV. Unless it is said below, a deep level stays put while those edges move, so its depth changes by that edge's shift.", "The level (+2/0) takes more than one electron at once, but there the charge +1 lies 0.01 eV higher, so near that a negative U isn't shown.", "At a charge of +2, it has 3 Se at 2.67 to 2.73 Å, 1 Te at 3.12 Å and 1 Cu at 3.17 Å, where Cu had 3 Se at 2.42 Å and 1 Te at 2.55 Å, and lies 0.8 Å off the site. At a charge of 0, it has 4 Se at 2.72 to 2.92 Å, 1 Cu at 2.95 Å and 1 Te at 3.01 Å, where Cu had 3 Se at 2.42 Å and 1 Te at 2.55 Å, and lies 1.1 Å off the site, and one Se atom has moved 0.8 Å towards the defect's site.", "These energies put the crystal 49 meV per atom above its competing phases of other formulas, so it is taken as level with them, which narrows the chemical potentials' range or fixes them.", "At a charge of 0 the defect can capture a hole from the valence-band top, which frees 1.13 eV. The atoms then move, by 8.8 amu^½ Å in mass-weighted distance, and give 0.50 eV to phonons, so the emission peaks at 0.63 eV. Of that relaxation, 0.03 eV is the correction for the cell's size, mostly for the ions' polarisation beyond it. The motion and its forces are only those within the cell. By the forces that set off that motion, the phonons' mean energy is 19 meV, and so the Huang–Rhys factor is 26. That makes the band 0.23 eV wide at half its height in the cold, and 0.39 eV at 300 K. The two states' parabolas cross 0.20 eV up, which is the classical barrier to capture without light. Any error in HSE06's gap passes into these energies. This capture is at the level (+1/0), 1.13 eV above the valence-band top and 0.65 eV below the conduction-band bottom. That isn't among the levels above, since the state at a charge of +1 misses being stable by 0.01 eV where it comes nearest. In that state, with one unpaired electron and 71% of the atoms' spin on one Si, one Dy, one Te and one Se, it has 3 Se at 2.70 to 2.75 Å, 1 Cu at 3.01 Å and 1 Te at 3.07 Å, where Cu had 3 Se at 2.42 Å and 1 Te at 2.55 Å, and lies 1.0 Å off the site. Stiff modes rule the phonons' mean energy, so the Huang–Rhys factor is a lower bound. This isn't the light of a transition within Dy's own d or f shells, which wasn't calculated. In our tests in GaN, this method's emission peaks were 0.15 to 0.9 eV too low.", "The 4f electrons of Dy are held in the core, so any band edge, level or trapping that they would bring is left out. No run was made at a negative charge, since the search stops where PBEsol shows no level of the defect's own for more electrons, so such a state isn't ruled out.", "These further numbers aren't settled. At a charge of +1 the search for a trapped electron found one that is bound by 0.66 eV, but only 23% of it lies on its leading atom. The distortion that traps the electron costs 0.62 eV, so that its light would peak at 0.49 eV."]}, "run_times": {"this_property": ["Our DFT code, r²SCAN single point (8 atoms, 60 k-points): 10 s on 4 vCPUs (AMD EPYC).", "Our DFT code, HSE06 single point with band energies (8 atoms, 75 k-points, bands at 4 k-points): 1.7 min on 16 vCPUs (AMD EPYC).", "Our DFT code, r²SCAN single point with band energies (8 atoms, 5×5×5 k-mesh, bands at 4 k-points): 16 s on 4 vCPUs (AMD EPYC).", "Our DFT code, r²SCAN DFPT Γ-point phonons, permittivity and Born charges with their ground state (8 atoms, 128 k-points, 432-point k-mesh for the density and further k-points of its own for the field's response): 2.3 min on 16 vCPUs (AMD EPYC).", "pydefect, finite-size charge corrections, 13 runs: 2 to 5 s each on 4 vCPUs, summing to 39 s.", "Its runs, timed or not, include those on the perfect crystal, and any on an element, but not those behind its hull of competing phases."]}}